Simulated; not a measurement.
{"material": "rutile TiO₂ with 2 La for Ti and 2 interstitial Li in 8 formula units, in the lowest arrangement found, stress-free", "wanted": "its energy against competing phases", "series": ["rutile TiO₂ with 2 La for Ti in 8 formula units, made neutral, in the lowest arrangement found, stress-free: what makes it neutral changes", "rutile TiO₂ with 2 M for Ti and 2 interstitial Li in 8 formula units, in the lowest arrangement found, stress-free: M changes", "rutile TiO₂ with n times 1 La for Ti and 1 interstitial Li, in the lowest arrangement found, stress-free: the share changes"], "method": "Plane-wave PAW DFT in VASP 6.6.1 (a patched build, r10 and r13), at 0 K and without spin, in a neutral periodic cell, Ti₆La₂Li₂O₁₆. It has a cutoff of 600 eV, mostly the GW potentials, a correction for Pulay stress, and 16 k-points, moved a quarter of a step off Γ. The learned potential PET-MAD relaxed all 82 distinct arrangements of the added and missing atoms. It then searched for distortions from 222 shaken starts, and PBEsol relaxed its lowest 6 minima and went on from the lowest. The arrangements had two searches, of which the second and longer favoured symmetric ones, and replaced the first only if PBEsol put it 3 meV per formula unit lower. As the cell repeats, its added La and Li atoms form endless sheets of sites under 4.7 Å apart, with the arrangement that is lowest in r²SCAN+rVV10. As the cell repeats, its added La and Li atoms form endless rows of sites under 4.7 Å apart, with the arrangement that is lowest in PBEsol and the LDA. Each functional relaxed the atoms and the lattice itself, and went on downhill wherever a vibration at Γ was unstable, alone or with a strain, whose stiffness was taken from the learned potential. So only distortions with this cell's period were tried. PBEsol then relaxed the cell again from each minimum of a later search that had been lower, though by under 3 meV per formula unit. Its lowest may have another arrangement of the atoms, and the other functionals went on from that one. In r²SCAN+rVV10 the earlier arrangement stayed lower, and was kept. PBEsol had put 4 other forms of the rutile cell, with up to 5.8% less volume, within 29 meV per formula unit of its own, so r²SCAN+rVV10 and the LDA then relaxed them too. Since the functionals then had different forms of the rutile cell, r²SCAN+rVV10, PBEsol and the LDA each relaxed another functional's form too. That gave no minimum of this phase over 0.5 meV per formula unit below the one that each functional already had, which may be such a form itself. Each functional's values are for the lowest minimum of this phase that it reached, to within 0.5 meV per formula unit, and any force constants that it takes from PBEsol are for PBEsol's own relaxation of that form or of its start. Each other phase has its own search and relaxations, in a cell and on a k-mesh of its own. HSE06's energies are for the r²SCAN+rVV10 structures, as PBEsol's on a fine k-mesh plus the hybrid's change from it on a coarse one. For the rutile cell it has the lower of two: on the form that r²SCAN+rVV10 kept, and on that functional's relaxation of the one that PBEsol had chosen.", "definitions": "A formula unit is that of the undoped host, TiO₂, with its share of any added or missing atoms. Energies have no zero-point or thermal part, and no surfaces. A cell's framework is the bonds of the cations on Ti's sites, up to 1.3 times each one's mean length. The cell counts as its phase while it keeps most of the ideal framework's bonds, gains few others, and keeps roughly its shape, so it may be tilted, distorted, or rebuilt around a dopant. Coordinations are Hoppe's effective ones.", "known_errors": ["Against measurements, where the first method is judged by marks that were set beforehand.", "The enthalpy from undoped rutile to anatase, brookite and α-PbO₂-type TiO₂, in r²SCAN+rVV10, PBEsol, the LDA and HSE06: 3 changes are off by 169%, 287%, 240% and 305% of their mean size (mark 50%); the sign is right in 0, 0, 0 and 0 of 3 (mark 100%). That misses.", "Every method here puts undoped anatase, brookite and α-PbO₂-type TiO₂ below rutile, though all three are measured to lie above it.", "In four cases, finer k-meshes moved these energies by up to 1.5 meV per formula unit (6% of that difference), and HSE06's by up to 4 meV (1% of that one).", "A doped cell is one arrangement, and not an average over them. So the arrangement, and the cell's shape, can decide the sign of a change, and of a trend with the share.", "The learned potential slightly favours polar forms. Of the first 135 cells that were searched again from another seed, two ended lower, by 1 and 4 meV per formula unit. "], "doubts": ["Some of these results are doubtful; see the notes after them."], "the anatase phase's energy over the rutile one's, in meV per formula unit": {"r²SCAN+rVV10": -160.1, "PBEsol": -161.1, "LDA": -182.0, "HSE06": -169.7, "methods_agree_on_the_sign": "yes"}, "changes": {"from": "rutile TiO₂, stress-free", "the anatase phase's energy over the rutile one's, in meV per formula unit": {"r²SCAN+rVV10": -155.8, "PBEsol": -98.3, "LDA": -147.4, "HSE06": -78.4, "methods_agree_on_the_sign": "yes"}}, "each_phase_in_r²SCAN+rVV10": {"rutile": {"space_group": "Ima2", "a_b_c_A": [4.869, 4.869, 3.325], "volume_per_formula_unit_A3": 38.98, "mean_bond_A_and_coordination": {"Ti": [1.885, 4.5], "La": [2.388, 5.8], "Li": [2.052, 5.2]}, "framework's_bonds": {"ideal": 48, "lost": 6, "new": 0}, "largest_shift_from_an_ideal_site_A": 0.64, "HSE06_gap_eV": 4.32}, "anatase": {"space_group": "P-1", "a_b_c_A": [3.759, 3.845, 11.201], "volume_per_formula_unit_A3": 39.6, "mean_bond_A_and_coordination": {"La": [2.453, 6.8], "Ti": [1.92, 5.2], "Li": [1.921, 5.0]}, "framework's_bonds": {"ideal": 48, "lost": 4, "new": 4}, "largest_shift_from_an_ideal_site_A": 1.27, "HSE06_gap_eV": 3.56}}, "notes_on_the_results": {"doubts": ["The rutile cell ends in a different form in each functional, so their values are for different structures, in which some distances differ by about 1.5 Å or more, even at one volume.", "The rutile cell is partly rebuilt, since in PBEsol its framework has 4 bonds that the ideal phase lacks.", "The rutile cell is partly rebuilt, since in the LDA its framework has 7 bonds that the ideal phase lacks.", "The rutile cell is at the edge of what counts as that phase, since in the LDA its bonds or its shape have changed by more than the search itself allowed.", "The functionals end in different forms of the rutile cell, whose framework's bonds number 42 in r²SCAN+rVV10, 46 in PBEsol and 51 in the LDA.", "The anatase cell is partly rebuilt, since its framework has 4 bonds that the ideal phase lacks.", "HSE06's energy for the rutile cell isn't for the form that r²SCAN+rVV10 kept, but for another of that functional's relaxed forms, which HSE06 puts 20 meV per formula unit lower."]}, "run_times": ["a search with the learned potential PET-MAD, 2 runs (26 atoms): 164 to 217 s each on 16 vCPUs (AMD EPYC).", "a search with the learned potential PET-MAD, 2 runs (26 atoms): 262 to 354 s each on 32 vCPUs (AMD EPYC).", "PBEsol relaxation in VASP, 19 runs (26 atoms): 179 to 926 s each on 16 vCPUs (AMD EPYC, Intel Xeon).", "PBEsol forces on displaced atoms in VASP, 39 runs (26 atoms): 714 to 1,495 s each on 16 vCPUs (AMD EPYC, Intel Xeon).", "r²SCAN+rVV10 relaxation in VASP, 12 runs (26 atoms): 723 to 1,772 s each on 16 vCPUs (AMD EPYC, Intel Xeon).", "PBEsol permittivity and Born charges by perturbation theory in VASP, 5 runs (26 atoms): 1,568 to 3,025 s each on 16 vCPUs (AMD EPYC, Intel Xeon).", "r²SCAN+rVV10 forces on displaced atoms in VASP, 26 runs (26 atoms): 697 to 2,559 s each on 16 vCPUs (AMD EPYC, Intel Xeon).", "LDA relaxation in VASP, 9 runs (26 atoms): 293 to 890 s each on 16 vCPUs (AMD EPYC, Intel Xeon).", "LDA forces on displaced atoms in VASP, 20 runs (26 atoms): 157 to 1,055 s each on 16 vCPUs (AMD EPYC, Intel Xeon).", "r²SCAN+rVV10 relaxation under constant forces in VASP (26 atoms): 2,286 s on 16 vCPUs (AMD EPYC).", "PBEsol relaxation under constant forces in VASP, 3 runs (26 atoms): 297 to 401 s each on 16 vCPUs (AMD EPYC).", "LDA permittivity and Born charges by perturbation theory in VASP, 2 runs (26 atoms): 1,526 to 3,583 s each on 16 vCPUs (AMD EPYC).", "LDA relaxation under constant forces in VASP, 3 runs (26 atoms): 473 to 710 s each on 16 vCPUs (AMD EPYC).", "r²SCAN+rVV10 levels on a fine mesh in VASP (26 atoms): 570 s on 16 vCPUs (Intel Xeon).", "PBEsol levels on a fine mesh in VASP, 4 runs (26 atoms): 341 to 450 s each on 16 vCPUs (AMD EPYC).", "LDA levels on a fine mesh in VASP (26 atoms): 352 s on 16 vCPUs (AMD EPYC).", "HSE06 single point in VASP, 3 runs (26 atoms): 690 to 715 s each on 32 vCPUs (AMD EPYC, Intel Xeon).", "dielectric-dependent hybrid single point in VASP (26 atoms): 1,073 s on 32 vCPUs (Intel Xeon)."]}